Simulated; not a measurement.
{"formula": "CeSc3S6", "space_group": "P2_1/m", "property": "magnetic ground state among collinear orders", "method": {"name": "r²SCAN", "program": "dft", "known_error": "On compounds of Ce, Yb and the actinides in our tests, it told rightly whether a magnet has a net moment or is an antiferromagnet in 29 of 41, and gave moments to 30 of 43 that have no magnetic order. Its competing phases and elements may have used any of our builds. Put on one zero, their energies agreed within 0.13 meV per atom in nine of ten, but about one magnetic run in fifty ended in another state."}, "notes": ["The moments are spins alone, and a site's is that within a sphere whose radius is about 0.4 of its atom's shortest bond.", "r²SCAN leaves the 4f electron of trivalent Ce at the Fermi level, which can make an insulator a metal. A partly filled 4f shell has several states in r²SCAN, and a calculation can end in one that is up to 0.1 eV per atom above the lowest.", "Beside the open 4f shell of trivalent Ce, Eu or Yb, the gap in r²SCAN usually opens at the 4f levels, and was 4 to 8 times too narrow in our tests on five oxides.", "The moment on Ce is the spin alone, without the orbital moment, which opposes the spin and is usually larger."], "caution": "Some of these results are doubtful; see the notes after them.", "structure": {"cell": {"a": 10.694, "b": 3.817, "c": 10.891, "beta": 109.42}, "sites": [["Ce", "2e", 0.0535, 0.25, 0.2], ["Sc", "2e", 0.1608, 0.25, 0.5902], ["Sc", "2e", 0.4485, 0.25, 0.3363], ["Sc", "2e", 0.6775, 0.25, 0.9986], ["S", "2e", 0.1261, 0.25, 0.965], ["S", "2e", 0.39, 0.25, 0.5551], ["S", "2e", 0.4766, 0.25, 0.1122], ["S", "2e", 0.7226, 0.25, 0.7664], ["S", "2e", 0.7965, 0.25, 0.2512], ["S", "2e", 0.9189, 0.25, 0.5862]], "relaxed_in": "r²SCAN", "starting_structure": "a calculated one from the Alexandria database"}, "values": {"magnetic_order": "ferromagnetic", "kind_of_order_is_decided_in_this_method": false, "net_moment_μB_per_formula_unit": 1.0, "magnetisation_T": 0.056, "site_moments_μB": {"Ce": 0.96}, "list_of_orders_from_another_structure_or_filling": [{"order": "spins opposed in all of the Ce–Ce pairs at 3.80 Å, half at 4.53 Å, half at 7.25 Å and half at 9.82 Å", "energy_meV_per_magnetic_atom": -67}, {"order": "spins opposed in none of the Ce–Ce pairs at 3.80 Å, none at 4.53 Å, all at 7.25 Å and none at 9.82 Å", "energy_meV_per_magnetic_atom": -0.3}, {"order": "spins opposed in none of the Ce–Ce pairs at 3.80 Å, none at 4.53 Å, all at 7.25 Å and all at 9.82 Å", "energy_meV_per_magnetic_atom": -0.3}, {"order": "spins opposed in none of the Ce–Ce pairs at 3.80 Å, none at 4.53 Å, none at 7.25 Å and all at 9.82 Å", "energy_meV_per_magnetic_atom": 0.0}, {"order": "parallel spins", "energy_meV_per_magnetic_atom": 0}]}, "ground_state": {"method": "r²SCAN", "program": "dft", "energy_above_hull_meV_per_atom": 22}, "notes_on_the_results": {"notes": ["By their coarse meshes of k-points, the list's energies can be several meV off.", "The magnetic order is undecided, since the lowest states are too close to rank with confidence. One of them has opposed spins and no net moment, and the values are for another.", "This is the lowest state found from ten collinear starts. The list's distances and energies, per Ce, are from rougher runs with fewer k-points, on the structure to which parallel spins first relaxed. With the two compared states relaxed and with the full k-points, the best other state (spins opposed in none of the pairs at 3.80 Å, all at 4.53 Å, all at 7.25 Å and all at 9.82 Å) lies 0.2 meV per Ce higher. The list leaves out further states, from +0.2 up.", "Parallel spins gain 74 meV per Ce by a distortion that changes the crystal's symmetry, to which an opposed order led, and the comparison allows for that. Much of that gain may come from another filling of the f orbitals, and not from the atoms' moves.", "The list is from before parallel spins gained 74 meV per Ce, so its differences hold much of that gain, and aren't couplings of the spins."]}}